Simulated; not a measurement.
{"formula": "Fe3Si", "space_group": "Fm-3m", "property": "surface energy and work function", "of": {"face": "(1 1 1)", "terminations": ["Fe, with Fe at 0.81 Å and Si at 1.62 Å beneath it as cut", "Fe, with Si at 0.81 Å beneath it as cut"]}, "method": {"name": "r²SCAN on a slab", "program": "dft", "known_error": "In our r²SCAN tests on four faces of Fe and Ni, work functions were 0.25 to 1.0 eV too low, and Fe's mean surface energy matched measurement; other magnets' are untested."}, "notes": ["The slab was started in the crystal's magnetic order, and no other was tried at the face.", "The surface stress is rough: in our test on one face of a metal, it went from 0.8 to 1.9 N/m with the mesh and the thickness.", "The moments are sizes, for each element's outermost atoms, however deep those lie. Each is within a sphere whose radius is about 0.4 of its atom's shortest bond, so a change in that bond at the face changes the value by that alone.", "The cut breaks 51.2 Fe–Fe (2.43 to 2.81 Å) and 36.5 Fe–Si (2.43 to 2.81 Å) bonds per nm², for the two new faces together.", "The slab's two sides differ, so its energy and stress are their means, and any pair of numbers is in the order of the terminations.", "The slab is bare and stoichiometric. A learned potential (PET-OMat) chose its cut and starting positions, from which r²SCAN relaxed it, with its middle held. A reconstruction may have been missed, and no other thickness was tried.", "The remaining notes are on the crystal's structure and ground state.", "A real form can lie above another if it is made at high pressure or temperature. DFT can also misrank two forms, as r²SCAN puts rutile above anatase, and hcp Co above bcc.", "r²SCAN puts the magnetic metals Cr, Fe and Co too low in energy beside many of their compounds, so one that has been made can seem unstable, most of all where that element is among its competing phases.", "r²SCAN can give a metal moments that are too large, or that the real one lacks, and can choose the wrong order."], "structure": {"cell": {"a": 5.621}, "sites": [["Fe", "4a", 0, 0, 0], ["Fe", "8c", 0.25, 0.25, 0.25], ["Si", "4b", 0.5, 0.5, 0.5]], "relaxed_in": "r²SCAN", "starting_structure": "a measured one from the Crystallography Open Database", "slab": {"atoms": 16, "thickness_A": 13.0, "surface_cell": {"a": 3.97, "b": 3.97, "gamma": 120.0}}}, "values": {"mean_surface_energy_J_per_m2": 2.38, "work_function_eV": [4.27, 3.83], "mean_tensile_surface_stress_averaged_over_directions_N_per_m": 0.8, "outer_atoms_move_out_from_slab_middle_A": [{"Fe": -0.12}, {"Fe": -0.15}], "moment_within_spheres_of_topmost_atoms_μB": [{"Fe": 2.89}, {"Fe": 2.71}], "their_moment_within_spheres_in_the_crystal_μB": [{"Fe": 2.65}, {"Fe": 2.14}]}, "ground_state": {"method": "r²SCAN", "program": "dft", "energy_above_hull_meV_per_atom": 15, "magnetic_order": "ferromagnetic"}, "notes_on_the_results": {"notes": ["Another cut of this face gives 2.37 J/m², as the mean of its two sides.", "Another cut of this face gives 2.41 J/m².", "The remaining notes are on the crystal's structure and ground state.", "The crystal lies 15 meV per atom above another structure of this formula, one from our own calculations in space group Pm-3n."]}, "run_times": {"this_property": ["The learned potential PET-OMat, first guess at the structure, which DFT may not use (4 atoms): 8 s on 4 vCPUs (AMD EPYC).", "The learned potential PET-OMat, screening and relaxations of candidate slabs, 3 runs (at most 96 atoms): from 29 s (1 face) to 64 s (7 faces) on 16 vCPUs (AMD EPYC), summing to 2.0 min.", "r²SCAN relaxation in a fixed cell, 5 runs (spin-polarised, cell with vacuum): from 68 s (16 atoms, 100 k-points, 4 steps) to 14 min (32 atoms, 60 k-points, 6 steps) on 16 vCPUs, summing to 30 min.", "r²SCAN single point, 6 runs (spin-polarised): from 62 s (16 atoms, 196 k-points, cell with vacuum) to 7.1 min (32 atoms, 112 k-points, cell with vacuum) on 16 vCPUs, summing to 19 min.", "r²SCAN single point, 3 runs (4 atoms, spin-polarised): from 2.1 min (3,920 k-points) to 4.8 min (4,620 k-points) on 4 vCPUs (AMD EPYC), summing to 9.6 min.", "Together these used 14 vCPU-hours.", "These runs were for 5 cuts of its faces together."]}}